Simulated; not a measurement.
{"formula": "MgAs2", "space_group": "I4_122", "property": "point defect", "of": {"defect": "Mg vacancy"}, "method": {"name": "r²SCAN supercell at one k-point, searched from several starting structures in PBEsol, corrected for its size, and set against HSE06's band edges", "program": "VASP 6.6.1, with our DFT code for the band edges and the permittivity, and pydefect 0.10.1 for the correction"}, "notes": ["Charges from +2 to −2 were calculated, in a supercell of 48 atoms whose images lie 11.2 Å apart. There, at one mean-value k-point, away from Γ, VASP relaxed 19 defect structures with PBEsol, and then, with r²SCAN, the best at each charge that the defect held. A relaxation stops, often at its first step in the second functional, once it is predicted to gain under 4 meV more in the first or 8 meV in the second, and that gain is counted. One that runs out of steps may have up to 50 meV left. The size correction (after Kumagai and Oba) uses a static permittivity of 12.4 to 14.0 by axis.", "Two or more of the vacancy's holes can bond the anions around it in many ways, and the search began from few of those. In our tests on cations' vacancies a wider one lowered some states by over 1 eV, and changed the stable charges of 25 of 38, mostly by adding a positive one low in the gap. So at the charges that hold that many holes the energy may be too high, and a stable charge or a level may be missing or wrong.", "The remaining notes are on the crystal's structure and ground state.", "The gap in r²SCAN is typically 20 to 30% too narrow, by our tests."], "caution": "Some of these results are doubtful; see the notes after them.", "structure": {"cell": {"a": 7.945, "c": 4.602}, "sites": [["Mg", "4a", 0, 0, 0], ["As", "8f", 0.4432, 0.25, 0.125]], "relaxed_in": "r²SCAN", "starting_structure": "a calculated one from the Alexandria database"}, "values": {"host_band_gap_eV": 1.49, "stable_charges": [2, 0, -1, -2], "further_charges_may_be_stable": true, "transition_levels": [{"charges": "+2/0", "above_valence_band_eV": 0.14, "below_conduction_band_eV": 1.35}, {"charges": "0/-1", "above_valence_band_eV": 0.67, "below_conduction_band_eV": 0.82}, {"charges": "-1/-2", "above_valence_band_eV": 0.72, "below_conduction_band_eV": 0.77}], "formation_energy_with_fermi_level_at_valence_band_top_eV": {"+2": 1.84, "+1": 1.99, "0": 2.12, "-1": 2.79, "-2": 3.51}, "formation_energy_with_fermi_level_in_mid_gap_eV": 2.02, "growth_for_these_energies": {"favours_the_defect": "most", "chemical_potentials_from_elements_at_0_K_eV": {"Mg": -1.28}, "in_equilibrium_with": ["the phases into which the crystal would decompose, in its place", "solid Mg₃As₂ from the Materials Project", "solid MgAs₄ from the Materials Project"]}, "unpaired_electrons": {"+2": 0, "0": 0, "-1": 1, "-2": 0}, "capture_of_a_carrier": {"charge_before": -1, "captures": "electron", "zero_phonon_line_eV": 0.77, "relaxation_energy_eV": 0.13, "mean_phonon_energy_meV": null, "huang_rhys_factor": null, "classical_barrier_to_nonradiative_capture_eV": null, "emission_peak_if_radiative_eV": 0.64, "emission_width_at_300_K_eV": 0.19}}, "ground_state": {"method": "r²SCAN", "program": "our DFT code", "energy_above_hull_meV_per_atom": 46, "magnetic_order": "none"}, "notes_on_the_results": {"notes": ["Aligned by the mean electrostatic potential, HSE06's valence-band top lies 0.24 eV below r²SCAN's, and its conduction-band bottom 0.08 eV above r²SCAN's, whose gap is 1.17 eV with the supercell's settings. Unless it is said below, a deep level stays put while those edges move, so its depth changes by that edge's shift.", "The level (+2/0) takes more than one electron at once, but there the charge +1 lies 0.01 eV higher, so near that a negative U isn't shown.", "At a charge of 0, one As atom nearby moves 1.1 Å towards the site, and then has 3 As at 2.49 to 2.60 Å. At a charge of −1, with one unpaired electron and 43% of the atoms' spin on two As, its 4 nearest As (at first 2.67 Å away) move about 0.05 Å inwards. At a charge of +2, one As atom nearby moves 1.1 Å towards the site, and then has 3 As at 2.49 to 2.60 Å, while one other As atom moves 1.1 Å towards the site, and 4 atoms have between them formed 2 As–As bonds of 2.61 Å. At a charge of −2, its 4 nearest As (at first 2.67 Å away) move about 0.05 Å inwards.", "These energies put the crystal 46 meV per atom above its competing phases of other formulas, so it is taken as level with them, which narrows the chemical potentials' range or fixes them.", "At a charge of −1 the defect can capture an electron from the conduction-band bottom, which frees 0.77 eV. The atoms then move, by 1.5 amu^½ Å in mass-weighted distance, and give 0.13 eV to phonons, so the emission peaks at 0.64 eV. Of that relaxation, 0.05 eV is the correction for the cell's size, mostly for the ions' polarisation beyond it. The motion and its forces are only those within the cell. They relax too little within the cell for the phonons' energy to be told from noise, but by a classical estimate the band is 0.19 eV wide at half its height at 300 K. As it came, that energy is 21 meV, for a Huang–Rhys factor of 6.0, which is only for information. The two states' parabolas cross 0.82 eV up, which is the classical barrier to capture without light. Any error in HSE06's gap passes into these energies. With so little relaxation the barrier can't be told from noise either. In our tests in GaN, this method's emission peaks were 0.15 to 0.9 eV too low.", "That near the valence-band top, and at so high a charge, (+2/0) may not lie in the gap at all, given the error of the correction for the cell's size.", "The level (+2/0) lies inside r²SCAN's own valence band, and would leave the gap if it moved with that edge to HSE06's. The charge −1 is stable by only 0.03 eV, which is within this method's error, so it may not be stable at all. Only the nearest neighbours are listed, so longer bonds may be left out.", "The remaining notes are on the crystal's structure and ground state.", "Only estimates put some other structures of this formula higher, so one may still be lower. They rest on stored DFT results in our DFT code's r²SCAN+rVV10, shifted by a fit to the scale of our DFT code's r²SCAN. Only the shift depends on structures that a learned potential relaxed."], "on_the_method": {"known_error": "This sort of defect wasn't checked systematically, but donors' levels deeper than 0.1 eV were 0.4 eV from measured ones on average, and anion vacancies' 0.6 eV; formation energies were 0.5 eV off for Schottky and Frenkel pairs, nearly all in halides, and a like calculation of neutral oxygen vacancies was 0.8 eV off."}}, "run_times": {"this_property": ["Our DFT code, r²SCAN single point (6 atoms, 81 k-points): 4 s on 4 vCPUs (AMD EPYC 9R45).", "Our DFT code, HSE06 single point with band energies (6 atoms, 6×6×6 k-mesh, bands at 2 k-points): 69 s on 16 vCPUs (Intel Xeon).", "Our DFT code, r²SCAN single point with band energies (6 atoms, 192 k-points, bands at 4 k-points): 9 s on 4 vCPUs (Intel Xeon 6975P-C).", "Our DFT code, r²SCAN DFPT Γ-point phonons, permittivity and Born charges with their ground state (6 atoms, 160 k-points, 640-point k-mesh for the density and further k-points of its own for the field's response): 35 s on 16 vCPUs (AMD EPYC).", "pydefect, finite-size charge corrections, 20 runs: 2 to 3 s each on 4 vCPUs, summing to 45 s.", "Its runs, timed or not, include those on the perfect crystal, and any on an element, but not those behind its hull of competing phases."]}}